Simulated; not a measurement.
{"formula": "RuSbO4", "space_group": "I4_1md", "property": "Mössbauer parameters", "of": {"nucleus": "99Ru"}, "method": {"name": "r²SCAN", "program": "dft", "known_error": "In our tests its isomer shifts missed 11 measured ones by 0.06 mm/s on average, of a range of 1.9."}, "notes": ["The parameters are for atoms at rest. Velocities are for the γ ray of 89.4 keV. The coupling is eQVzz, for the excited level's tabulated quadrupole moment Q of +231 mb (Stone, IAEA, INDC(NDS)-0833, 2021).", "The hyperfine field rests on the calculated magnetic order, leaves out its orbital and dipolar parts, which can be as large, and isn't given as a value. In our tests on two oxides, with parallel spins, it was 0.9 and 2.9 times the measured one.", "The isomer shift is against Ru metal, from the density at the nucleus by a straight line that is fitted to the measured shifts of 11 sites. Four of those are complex ions, which we calculated in salts of our own choice. We haven't compared this nucleus's calculated couplings with measured ones.", "Spin–orbit coupling is left out, which can move the gradients at and beside Sb. In our tests it moved some heavy elements' by next to nothing, and Bi's in Bi₂Se₃ by over half.", "The gradients are those of the magnetic state, whose order, uneven filling of the orbitals or slight distortion can give a site a gradient or an asymmetry that the structure's symmetry forbids.", "The gradient at Ru depends on how its open d shell is filled, which spin–orbit coupling, left out here, can change. In our tests on four salts of Fe with nearly degenerate d orbitals, the splittings were mostly 1.6 to 3 times too large.", "The remaining notes are on the crystal's structure and ground state.", "The magnetic orders were compared without spin–orbit coupling, which is strong on Ru, and can change which is lowest.", "r²SCAN can choose the wrong magnetic order, or give one to a crystal that really has none."], "caution": "The crystal's structure or ground state is in some doubt; see the notes after the results.", "structure": {"cell": {"a": 6.551, "c": 6.303}, "sites": [["Ru", "4a", 0, 0, 0], ["Sb", "4a", 0, 0, 0.4913], ["O", "8b", 0, 0.1923, 0.7377], ["O", "8b", 0, 0.1953, 0.248]], "relaxed_in": "r²SCAN", "starting_structure": "a calculated one from the Alexandria database"}, "values": {"sites": {"Ru": {"isomer_shift_mm_per_s": -0.55, "quadrupole_coupling_mm_per_s": -0.96, "Vzz_1e21_V_per_m2": -12.4, "asymmetry": 0.69, "Vzz_axis": "along c", "contact_hyperfine_field_T": null}}}, "ground_state": {"method": "r²SCAN", "program": "dft", "energy_above_hull_meV_per_atom": 0, "magnetic_order": "antiferromagnetic"}, "notes_on_the_results": {"notes": ["At Ru the calculation gives a contact hyperfine field of size 17.4 T.", "By Löwdin's projections, Ru's d orbitals hold 6.44 electrons, and dxy + dx²−y² − (dxz + dyz)/2 − dz² is −0.31, with z along the axis of Vzz. These counts move charge from anions to cations, so they compare only between sites with like neighbours, and to about 0.03 electron. A positive imbalance makes Vzz more positive, but uneven p orbitals, which aren't counted, often outweigh it.", "The remaining notes are on the crystal's structure and ground state.", "Without a U, the gap in r²SCAN of a compound with moments on an open d shell can be several times too narrow."]}, "run_times": {"this_property": ["r²SCAN single point with electric field gradients (12 atoms, 256 k-points, spin-polarised): 55 s on 4 vCPUs (AMD EPYC).", "r²SCAN single point (12 atoms, 256 k-points, spin-polarised): 64 s on 4 vCPUs (AMD EPYC).", "Together these used 7.9 vCPU-minutes."]}}